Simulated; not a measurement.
{"formula": "Pt6CuSn", "space_group": "P4/mmm", "property": "Bader charges", "method": {"name": "r²SCAN, with Bader's analysis of the density", "program": "our DFT code", "known_error": "In our tests on over 100 crystals, our DFT code's and VASP's mean charges of an element differed by 0.01 e in the median, and by about 0.3 e at most, in perchlorates, where our DFT code's match a calculation with all the electrons."}, "notes": ["Sites are numbered by element in the order of the structure's list, and are given only where an element's atoms differ by 0.05 e or more.", "A Bader charge is not an oxidation state: in a salt it's usually smaller, and in an alloy it also counts how the atoms share the space.", "Our own script averages the atoms' charges, and gives any maximum of the density on a bond between two like atoms of a non-metal or metalloid to those atoms.", "Electrons between the atoms, as in an electride, count as an atom's unless the density has a maximum there.", "The values leave out spin–orbit coupling."], "values": {"mean_charges_e": {"Pt": -0.29, "Cu": 0.49, "Sn": 1.27}, "charges_of_unlike_sites_e": {"Pt1": -0.14, "Pt2": -0.46, "Pt3": -0.29}, "mean_basin_volumes_Å3": {"Pt": 16.6, "Cu": 10.1, "Sn": 13.2}}, "structure": {"cell": {"a": 3.952, "c": 7.872}, "sites": [["Pt", "1a", 0, 0, 0], ["Pt", "1b", 0, 0, 0.5], ["Pt", "4i", 0, 0.5, 0.2396], ["Cu", "1c", 0.5, 0.5, 0], ["Sn", "1d", 0.5, 0.5, 0.5]], "relaxed_in": "r²SCAN", "starting_structure": "a calculated one from the Alexandria database"}, "ground_state": {"method": "r²SCAN", "program": "our DFT code", "energy_above_hull_meV_per_atom": 37, "magnetic_order": "none"}, "run_times": {"this_property": ["Our DFT code, r²SCAN single point with Bader charges (8 atoms, 810 k-points): 40 s on 4 vCPUs (Intel Xeon)."]}}